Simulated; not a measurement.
{"formula": "BaFe2Si2", "space_group": "I4/mmm", "property": "electric field gradients and quadrupole couplings", "method": {"name": "r²SCAN", "program": "dft", "known_error": "In our tests on 74 crystals, none a known magnet or with a U, 83 quadrupole couplings lay typically 10% from the measured ones, but small ones can be far off, and in four salts with nearly degenerate d orbitals Fe's Mössbauer splittings were mostly 1.6 to 3 times too large."}, "notes": ["The gradients are for atoms at rest. Vzz is the tensor's principal value of largest size. A coupling is the size of eQVzz/h, for the isotope's tabulated quadrupole moment Q (Stone, IAEA, INDC(NDS)-0833, 2021).", "The remaining notes are on the crystal's structure and ground state.", "r²SCAN puts the magnetic metals Cr, Fe and Co too low in energy beside many of their compounds, so one that has been made can seem unstable, most of all where that element is among its competing phases.", "r²SCAN can give a metal moments that are too large, or that the real one lacks, and can choose the wrong order."], "caution": "Some of these results are doubtful; see the notes after them.", "structure": {"cell": {"a": 4.184, "c": 11.596}, "sites": [["Ba", "2a", 0, 0, 0], ["Fe", "4d", 0, 0.5, 0.25], ["Si", "4e", 0, 0, 0.3341]], "relaxed_in": "r²SCAN", "starting_structure": "a calculated one from the Alexandria database"}, "values": {"sites": {"Ba": {"Vzz_1e21_V_per_m2": -12.2, "asymmetry": 0.0, "Vzz_axis": "along c (towards a neighbouring Si)", "isotope": "137Ba", "quadrupole_coupling_size_MHz": 69.4, "highest_NQR_line_MHz": 34.7}, "Fe": {"Vzz_1e21_V_per_m2": 5.9, "asymmetry": 0.1}, "Si": {"Vzz_1e21_V_per_m2": 4.89, "asymmetry": 0.0}}}, "ground_state": {"method": "r²SCAN", "program": "dft", "energy_above_hull_meV_per_atom": 139, "magnetic_order": "antiferromagnetic"}, "notes_on_the_results": {"notes": ["At Fe and Si, a coarser mesh of k-points may change the gradient by up to a quarter, or by 0.04 × 10²¹ V/m² where it is small.", "The gradients are those of the magnetic state, whose order, uneven filling of the orbitals or slight distortion can give a site a gradient or an asymmetry that the structure's symmetry forbids. Where it makes a site's atoms differ, the largest is given. Vzz runs from −12.2 to −11.4 at Ba and from +3.32 to +4.89 at Si. An NQR line leaves out the hyperfine field of that order, which would split it.", "The remaining notes are on the crystal's structure and ground state.", "In its magnetic order, a distortion shifts atoms by up to 0.02 Å, which is averaged out in the structure that is given."]}, "run_times": {"this_property": ["r²SCAN single point with electric field gradients, 2 runs (20 atoms, spin-polarised): 24 s (288 k-points) and 51 s (484 k-points) on 16 vCPUs."]}}